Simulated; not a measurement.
{"formula": "MgTa2Ir3Sb3", "space_group": "Cc", "property": "point defect", "of": {"defect": "As on Sb's site", "site": ["Sb", "4a", 0.2662, 0.4198, 0.7488]}, "method": {"name": "r²SCAN supercell at one k-point, searched from several starting structures in PBEsol, corrected for its size, and set against HSE06's band edges", "program": "VASP 6.6.1, with our DFT code for the band edges and the permittivity, and pydefect 0.10.1 for the correction"}, "notes": ["An electron that might trap itself beside it wasn't sought. Only the nearest neighbours are listed, so longer bonds may be left out."], "caution": "The crystal's structure or ground state is in some doubt; see the notes after the results.", "structure": {"cell": {"a": 7.608, "b": 13.17, "c": 7.614, "beta": 109.51}, "sites": [["Mg", "4a", 0, 0.0856, 0], ["Ta", "4a", 0.0027, 0.2517, 0.5052], ["Ta", "4a", 0.0048, 0.4168, 0.0051], ["Ir", "4a", 0.3644, 0.4065, 0.1145], ["Ir", "4a", 0.3721, 0.2402, 0.6373], ["Ir", "4a", 0.3969, 0.0833, 0.1368], ["Sb", "4a", 0.2417, 0.0774, 0.7565], ["Sb", "4a", 0.2508, 0.2468, 0.2578], ["Sb", "4a", 0.2662, 0.4198, 0.7488]], "relaxed_in": "r²SCAN", "starting_structure": "a calculated one from the Open Quantum Materials Database"}, "values": {"host_band_gap_eV": 1.52, "stable_charges": [0], "transition_levels": [], "formation_energy_with_fermi_level_at_valence_band_top_eV": {"0": 0.3}, "formation_energy_with_fermi_level_in_mid_gap_eV": 0.3, "growth_for_these_energies": {"favours_the_defect": "most", "chemical_potentials_from_elements_at_0_K_eV": {"As": -0.47, "Sb": -0.37}, "in_equilibrium_with": ["solid TaIr₃ from the Materials Project", "solid Mg₃As₂ from the Materials Project", "solid TaAs from the Materials Project", "solid IrSbAs from Alexandria"]}}, "ground_state": {"method": "r²SCAN", "program": "our DFT code", "energy_above_hull_meV_per_atom": 0, "magnetic_order": "none"}, "notes_on_the_results": {"notes": ["Charges from +2 to −2 were calculated, in a supercell of 54 atoms whose images lie 9.8 Å apart. There, at one mean-value k-point, away from Γ, VASP relaxed 17 defect structures with PBEsol, and then, with r²SCAN, the best at each charge that the defect held. A relaxation stops, often at its first step in the second functional, once it is predicted to gain under 4 meV more in the first or 8 meV in the second, and that gain is counted. One that runs out of steps may have up to 50 meV left. The size correction (after Kumagai and Oba) uses a static permittivity of 22 to 23 by axis. Of three sites it is on the one that is lowest at a charge of 0, by 0.05 and 0.06 eV in PBEsol. Its other charges were started only there, and on another site its levels may differ.", "Aligned by the mean electrostatic potential, HSE06's valence-band top lies 0.27 eV below r²SCAN's, and its conduction-band bottom 0.16 eV above r²SCAN's, whose gap is 1.09 eV with the supercell's settings. These values leave out spin–orbit coupling, which narrows the ground state's gap by 0.10 eV. Unless it is said below, a deep level stays put while those edges move, so its depth changes by that edge's shift.", "The defect is neutral at every Fermi level, with no level in the gap.", "At a charge of 0, it has 4 Ir at 2.57 to 2.69 Å, 2 Mg at 2.97 to 3.01 Å and 3 Ta at 3.06 to 3.12 Å, where Sb had 4 Ir at 2.64 to 2.72 Å, 2 Mg at 3.00 to 3.05 Å and 3 Ta at 3.09 to 3.14 Å.", "The remaining notes are on the crystal's structure and ground state.", "Without spin–orbit coupling, a narrow gap in r²SCAN of a compound of Sb, Te, Hg or Tl can be too wide as well as too narrow."], "on_the_method": {"known_error": "This sort of defect wasn't checked systematically, but donors' levels deeper than 0.1 eV were 0.4 eV from measured ones on average, and anion vacancies' 0.6 eV; formation energies were 0.5 eV off for Schottky and Frenkel pairs, nearly all in halides, and a like calculation of neutral oxygen vacancies was 0.8 eV off."}}, "run_times": {"this_property": ["Our DFT code, r²SCAN single point (18 atoms, 3×3×3 k-mesh): 22 s on 4 vCPUs (Intel Xeon).", "Our DFT code, HSE06 single point with band energies (18 atoms, 36 k-points, bands at 2 k-points): 4.2 min on 16 vCPUs (Intel Xeon).", "Our DFT code, r²SCAN single point with band energies (18 atoms, 63 k-points, bands at 4 k-points): 38 s on 4 vCPUs (Intel Xeon).", "Our DFT code, r²SCAN DFPT Γ-point phonons, permittivity and Born charges with their ground state (18 atoms, 4×4×4 k-mesh, further k-points of its own for the field's response): 5.5 min on 16 vCPUs (Intel Xeon).", "pydefect, finite-size charge corrections, 12 runs: 1 to 3 s each on 4 vCPUs, summing to 23 s.", "Its runs, timed or not, include those on the perfect crystal, and any on an element, but not those behind its hull of competing phases."]}}